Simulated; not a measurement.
{"formula": "NaAlGe", "space_group": "P4/nmm", "property": "surface energy and work function", "of": {"face": "(1 0 0)", "termination": "half a plane of NaAlGe, with NaAlGe at 2.07 Å beneath it as cut"}, "method": {"name": "r²SCAN on a slab", "program": "dft", "known_error": "In our r²SCAN tests, work functions were 0.2 eV too low on average and up to 0.7 (37 faces of 16 crystals), and five elements' mean surface energies within 21% of measurement; compounds' are untested."}, "notes": ["The surface stress is rough: in our test on one face of a metal, it went from 0.8 to 1.9 N/m with the mesh and the thickness.", "The cut leaves half of one plane on each side, and a face that ends in a whole plane can have very different values.", "The slab is bare and stoichiometric. A learned potential (PET-OMat) chose its cut and starting positions, from which r²SCAN relaxed it. A reconstruction may have been missed, and no other thickness was tried."], "caution": "The crystal's structure or ground state is in some doubt; see the notes after the results.", "structure": {"origin_choice": 2, "cell": {"a": 4.144, "c": 7.357}, "sites": [["Na", "2c", 0.25, 0.25, 0.3614], ["Al", "2a", 0.75, 0.25, 0], ["Ge", "2c", 0.25, 0.25, 0.7863]], "relaxed_in": "r²SCAN", "starting_structure": "a measured one from the Crystallography Open Database", "slab": {"atoms": 48, "thickness_A": 16.6, "surface_cell": {"a": 4.14, "b": 14.71, "gamma": 90.0}}}, "values": {"surface_energy_J_per_m2": 0.65, "work_function_eV": 3.22, "tensile_surface_stress_averaged_over_directions_N_per_m": 0.3, "outer_atoms_move_out_from_slab_middle_A": {"Na": -0.13, "Al": -0.22, "Ge": -0.05}}, "ground_state": {"method": "r²SCAN", "program": "dft", "energy_above_hull_meV_per_atom": 0, "magnetic_order": "none"}, "notes_on_the_results": {"notes": ["The cut breaks 13.1 Na–Al (3.37 Å), 13.1 Na–Ge (3.13 Å), 6.6 Al–Al (2.93 Å), 6.6 Al–Ge (2.60 Å) and 6.6 Na–Na (3.57 Å) bonds per nm², for the two new faces together.", "Another cut of this face gives 0.61 J/m².", "The remaining notes are on the crystal's structure and ground state.", "The ground state's bands, in r²SCAN, touch or overlap only slightly, and that functional can close a real gap."]}, "run_times": {"this_property": ["The learned potential PET-OMat, first guess at the structure, which DFT may not use (6 atoms): 8 s on 4 vCPUs (AMD EPYC).", "The learned potential PET-OMat, screening and relaxations of candidate slabs, 3 runs (at most 112 atoms): from 34 s (1 face) to 2.4 min (12 faces) on 16 vCPUs, summing to 3.7 min.", "r²SCAN relaxation in a fixed cell, 4 runs (cell with vacuum): from 11 s (12 atoms, 81 k-points, 4 steps) to 1.7 min (48 atoms, 27 k-points, 4 steps) on 16 vCPUs (Intel Xeon), summing to 2.8 min.", "r²SCAN single point, 4 runs: from 26 s (6 atoms, 1,764 k-points) to 67 s (6 atoms, 1,792 k-points) on 4 vCPUs (Intel Xeon), summing to 3.1 min.", "r²SCAN single point, 4 runs: from 37 s (24 atoms, 112 k-points, cell with vacuum) to 2.0 min (48 atoms, 56 k-points, cell with vacuum) on 16 vCPUs (Intel Xeon), summing to 4.0 min.", "r²SCAN single point with band energies (24 atoms, 112 k-points, bands at 26 k-points, cell with vacuum): 39 s on 16 vCPUs (Intel Xeon).", "Together these used 3.2 vCPU-hours.", "These runs were for 4 cuts of its faces together."]}}